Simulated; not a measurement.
{"formula": "C4H6ClCuN10", "space_group": "P2/c", "property": "spin–orbit splittings at the band edges", "method": {"name": "r²SCAN with spin–orbit coupling", "program": "dft", "known_error": "In our tests on 11 semiconductors with no atom heavier than tellurium, r²SCAN's split-off energies were typically 5% under the measured ones (in Carrier and Wei, arXiv:cond-mat/0403409), while its gaps are usually too narrow, and its spin splittings have had only one test against measurement (Sakano et al., arXiv:1205.3005)."}, "notes": ["The bands, and so the gap, were made self-consistent with spin–orbit coupling, with no atom moved.", "The crystal has an inversion, which with time reversal keeps every level twofold, so no band's spins are split.", "Coordinates of k are in the reciprocal axes of the conventional cell.", "The remaining notes are on the crystal's structure and ground state.", "r²SCAN+rVV10 puts Cu's and Ag's filled d levels too high, so such a compound's gap is typically 0.6 to 1.1 eV too narrow, and can close."], "values": {"r²SCAN_gap_without_the_coupling_eV": 0.45, "r²SCAN_gap_with_the_coupling_eV": 0.45, "valence_top_at": "zone-boundary point k = (0.5, 0, 0)", "conduction_bottom_at": "zone-boundary point k = (0.5, 0, 0)", "valence_spin_splitting_meV": 0, "valence_spin_splitting_coefficient_α_eV_Å": 0, "conduction_spin_splitting_meV": 0, "conduction_spin_splitting_coefficient_α_eV_Å": 0}, "structure": {"cell": {"a": 8.542, "b": 6.125, "c": 9.855, "beta": 107.14}, "sites": [["Cu", "2e", 0, 0.2097, 0.25], ["C", "4g", 0.1748, 0.0786, 0.9652], ["C", "4g", 0.3228, 0.4006, 0.0996], ["N", "4g", 0.0538, 0.0735, 0.0281], ["N", "4g", 0.189, 0.0409, 0.3561], ["N", "4g", 0.2987, 0.2221, 0.9991], ["N", "4g", 0.3225, 0.0341, 0.825], ["N", "4g", 0.3883, 0.1927, 0.9106], ["H", "4g", 0.2132, 0.4974, 0.5712], ["H", "4g", 0.3411, 0.3338, 0.2055], ["H", "4g", 0.4288, 0.494, 0.094], ["Cl", "2e", 0, 0.5667, 0.25]], "relaxed_in": "r²SCAN+rVV10", "starting_structure": "a measured one from the Crystallography Open Database"}, "ground_state": {"method": "r²SCAN+rVV10", "program": "dft", "energy_above_hull_meV_per_atom": 385, "magnetic_order": "none"}, "notes_on_the_results": {"notes": ["Without the coupling, neither edge is a threefold level that lies clear of the other bands, so no split-off energy is given."]}, "run_times": {"this_property": ["r²SCAN single point, 2 runs (44 atoms): 9 s (24 k-points) and 12 s (80 k-points) on 16 vCPUs (AMD EPYC).", "r²SCAN single point with band energies, 2 runs (44 atoms, 48 k-points): 10 s (bands at 17 k-points) and 26 s (bands at 99 k-points) on 16 vCPUs (AMD EPYC).", "r²SCAN+SOC single point with band energies (44 atoms, 36 k-points, with a search for the band edges over many further k-points): 25 s on 16 vCPUs (AMD EPYC).", "Together these used 22 vCPU-minutes."]}}